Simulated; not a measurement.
{"formula": "VPd9Sn2", "space_group": "P4/mmm", "property": "magnetic moments under pressure", "method": {"name": "r²SCAN, from cells of slightly less and more volume with the shape and atoms relaxed, at 0 K", "program": "dft", "known_error": "In our tests of r²SCAN on three strongly magnetic metals, the net moment's fall with pressure was within 12% of the measured one in two of them, but three times too small in YFe₂, and in 29 crystals whose d ln m/d ln V was 1 or more, another meta-GGA found no magnetic order in half, and typically differed by a factor of two in the rest."}, "notes": ["The values leave out spin–orbit coupling.", "The remaining notes are on the crystal's structure and ground state.", "r²SCAN can give a metal moments that are too large, or that the real one lacks, and can choose the wrong order."], "structure": {"cell": {"a": 3.966, "c": 11.858}, "sites": [["V", "1a", 0, 0, 0], ["Pd", "1c", 0.5, 0.5, 0], ["Pd", "2e", 0, 0.5, 0.5], ["Pd", "2h", 0.5, 0.5, 0.3302], ["Pd", "4i", 0, 0.5, 0.1588], ["Sn", "2g", 0, 0, 0.3298]], "relaxed_in": "r²SCAN", "starting_structure": "a calculated one from the Alexandria database"}, "values": {"log_moment_slope_with_log_volume": 1.47, "hydrostatic_bulk_modulus_GPa": 171}, "ground_state": {"method": "r²SCAN", "program": "dft", "energy_above_hull_meV_per_atom": 3, "magnetic_order": "antiferromagnetic"}, "notes_on_the_results": {"notes": ["With 2% less and more volume (steps of 0.02 in ln V), and the shape and atoms relaxed, in the same magnetic order, the pressure changes by +3.60 and −3.23 GPa, which is a bulk modulus of 171 GPa. Each 1% of volume changes a by 0.33% and c by 0.34%.", "The integral of the spin density's size, which is 0.18 μB per atom, changes by −2.98% when squeezed and by +2.92% when stretched, so d ln m/d ln V is 1.47."]}, "run_times": {"this_property": ["r²SCAN relaxation in a fixed cell, 7 runs (24 atoms, 294 k-points, spin-polarised): from 44 s (2 steps) to 2.7 min (4 steps) on 16 vCPUs, summing to 9.2 min."]}}